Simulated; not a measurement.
{"material": "amorphous SiO₂/largely crystalline HfO₂ with an oxide layer of 50% La and 50% Sc", "family": "dipole layers between amorphous silica and largely crystalline hafnia", "design": {"dopant": "La", "codopant": "Sc", "share": 50}, "added_cations_1e14_per_cm2": {"La": 3.63, "Sc": 3.63}, "method": "Learned potentials made this structure. NEP89 quenched the two films, and PET-MAD relaxed them, and then, with every mass set to 25 u, melted the middle of the stack at 5000 K, held it at 3200 K for 4.5 ps, cooled it to 1400 K in 9 ps and then to 100 K, and relaxed it. r²SCAN at 500 eV (PAW, Γ point, dipole correction) then relaxed it for up to 12 steps, towards 0.12 eV/Å. Atoms tagged 0 stayed where the potentials put them, and those tagged 2 moved as one body. The undoped stacks' and crystalline oxides' values were calculated beforehand in the DFT code, with the same PAW files. A threshold shift is the vacuum step of a blank, which is the same stack with a layer of HfO₂, less this stack's.", "check_against_measurements": "This method missed its check: for six elements, differences between mean shifts were 0.32 V off, where 0.25 was allowed and predicting no change gives 0.44. That supports a large change's direction, and not its size. The other quantities are unchecked. Measured with Sc alone, in other stacks: −0.05 V for a whole film of its oxide, with fixed charge taken out (Adachi et al., ECS Transactions 11(4), 157, 2007).", "limits": "There is no silicon channel, gate metal or fixed charge, and the layer was put at the interface by hand. The potentials have no explicit long-range electrostatics. PET-MAD's energies favour large dipoles more than r²SCAN's do, so it probably exaggerates differences between layers. The slab's free faces can set its gap. The melt's height is fixed by an assumed volume for each oxide, which the added thickness mostly repeats.", "note": "This is one small glass. Its step scatters from glass to glass by 0.6 to 1.2 V, depending on the layer, so only the mean of many is a prediction. A state's shares are as the DFT code divides it among the atoms, and another division would give other shares.", "zero_of_the_shifts": "The blank only adds HfO₂ to HfO₂, which should shift nothing, yet its vacuum step lies 0.26 ± 0.05 V from that of the stack with no layer, for an unknown cause. So the zero of these shifts is unsure by about that much, and those from the blank were mostly more negative than the measured ones.", "threshold_shift_of_all_cells_V": {"mean": -0.437, "standard_error": 0.065, "cells": 128, "mean_from_the_stack_with_no_layer": -0.172}, "r2SCAN": {"vacuum_step_hafnia_less_silica_eV": -0.939, "slab_gap_eV": 4.291, "highest_filled_state_shares": {"O": 0.94, "Si": 0.0, "Hf": 0.04, "Sc": 0.02, "La": 0.01}, "lowest_empty_state_shares": {"O": 0.38, "Si": 0.0, "Hf": 0.61, "Sc": 0.0, "La": 0.0}, "threshold_shift_V": -0.4, "largest_force_left_eV_per_angstrom": 0.045, "dopants": {"La": {"effective_coordination_number": 4.95, "oxygen_bond_angstrom": 2.428, "share_of_its_oxygens_on_Si": 0.55, "share_of_its_oxygens_on_Hf": 0.45}, "Sc": {"effective_coordination_number": 5.13, "oxygen_bond_angstrom": 2.095, "share_of_its_oxygens_on_Si": 0.32, "share_of_its_oxygens_on_Hf": 0.63}}, "Si_O_Si_bridges": 41, "oxygens_on_one_Si": 14, "O_O_bonds": 0}, "structure_from_the_learned_potentials": {"cell_angstrom": [10.5, 10.5, 29.0], "elements": "O Si O O O O Si O O O Si O O O Si O O Si O Si O Si O O O Si O Si Si O Si Si O O O O Si O O O O O Si O O O O O Si Si Si Si O O O O O O O O Si O O Si Si Si O O Si O Si O Hf O O O Hf Hf Hf O O O Hf Hf O O O Hf Hf O O Hf O O O O Hf O O Hf Hf Hf O O O O O O Hf O Hf O O O O O Hf O Hf Hf O Hf O Hf O O O O O O Hf O Hf O O O O O Hf Hf O O O O O O O Sc La Sc O La O O Sc O La La O O O Sc O O", "tags": "10101111011001011011101010001011110111000010000100101010010000010110110022222221112212211212111112211222112221112121212121212121221122121211121111111111111111111111", "positions_angstrom": [[8.261, 0.579, 15.088], [9.276, 6.598, 8.765], [2.743, 8.806, 11.296], [2.996, 5.014, 5.048], [0.7, 1.522, 10.65], [8.48, 7.19, 13.028], [1.378, 0.65, 16.568], [1.627, 2.276, 20.206], [1.563, 6.036, 6.779], [9.104, 6.443, 10.392], [9.871, 1.531, 11.593], [9.256, 2.443, 7.333], [2.486, 1.594, 8.772], [5.955, 1.332, 10.977], [8.118, 1.306, 7.222], [9.591, 0.468, 12.834], [7.372, 3.401, 10.327], [5.619, 5.34, 8.319], [5.78, 7.556, 13.038], [3.914, 8.751, 10.154], [1.366, 3.615, 13.728], [3.418, 9.474, 7.302], [7.09, 1.87, 13.24], [8.483, 7.932, 8.247], [7.077, 9.821, 12.888], [4.455, 5.193, 5.751], [5.246, 6.572, 5.389], [1.819, 4.564, 6.116], [8.042, 0.473, 13.529], [4.248, 5.209, 7.409], [5.62, 9.139, 12.567], [1.548, 2.608, 9.7], [9.365, 3.967, 14.638], [9.742, 2.988, 12.215], [0.328, 7.123, 8.712], [5.357, 3.623, 11.994], [9.658, 6.76, 11.959], [2.302, 3.639, 10.715], [0.644, 3.569, 8.62], [4.739, 2.2, 7.465], [10.146, 8.079, 6.337], [4.772, 8.794, 6.726], [7.028, 6.479, 13.202], [6.522, 4.073, 7.8], [7.016, 1.912, 6.188], [3.622, 9.763, 8.905], [6.17, 6.789, 7.847], [4.325, 1.819, 13.252], [5.922, 2.996, 6.709], [5.887, 7.631, 6.474], [7.277, 1.784, 10.136], [8.675, 8.676, 6.821], [3.765, 7.246, 9.592], [8.685, 10.321, 6.87], [8.627, 1.136, 10.674], [0.257, 4.085, 6.012], [2.465, 3.141, 6.637], [4.424, 9.75, 13.447], [2.119, 8.528, 7.155], [7.323, 1.287, 8.636], [10.026, 3.853, 7.466], [3.101, 0.407, 6.569], [5.366, 3.873, 5.449], [6.353, 4.449, 11.006], [0.922, 7.451, 7.218], [10.317, 3.992, 13.357], [7.103, 5.49, 11.925], [9.201, 5.213, 7.866], [5.672, 2.053, 12.427], [5.459, 5.19, 9.899], [3.167, 1.871, 7.317], [7.318, 8.254, 5.983], [9.645, 2.354, 22.422], [8.29, 9.358, 23.883], [3.04, 5.854, 23.893], [8.29, 5.854, 23.884], [9.658, 5.853, 22.416], [6.989, 4.102, 23.522], [9.658, 9.355, 22.414], [9.368, 5.772, 20.165], [5.567, 2.124, 16.237], [6.347, 7.436, 18.156], [1.743, 7.604, 23.523], [6.995, 7.605, 23.514], [2.877, 7.604, 14.71], [8.232, 0.618, 21.932], [5.84, 2.356, 23.951], [0.185, 2.366, 18.726], [7.847, 7.507, 19.751], [2.982, 4.096, 21.941], [2.526, 0.698, 15.416], [1.735, 0.606, 23.53], [9.216, 7.583, 18.21], [4.328, 0.582, 18.367], [6.728, 5.754, 19.987], [6.591, 4.166, 17.99], [5.545, 9.416, 18.06], [0.588, 2.354, 23.952], [5.511, 4.102, 22.138], [5.506, 2.26, 18.27], [2.872, 3.898, 19.845], [4.406, 5.854, 22.42], [0.262, 4.102, 22.139], [5.85, 5.859, 23.942], [9.358, 9.241, 20.305], [9.382, 2.407, 20.297], [2.994, 7.606, 21.938], [5.51, 0.608, 22.138], [4.394, 2.356, 22.429], [1.604, 9.537, 19.854], [2.929, 0.635, 19.828], [3.838, 5.889, 19.963], [5.851, 9.353, 23.944], [3.991, 3.838, 18.163], [5.521, 7.606, 22.126], [6.888, 2.365, 19.872], [6.988, 0.607, 23.521], [9.268, 3.858, 18.101], [4.405, 9.356, 22.422], [0.017, 9.11, 18.626], [3.031, 2.357, 23.911], [2.872, 7.876, 19.846], [8.232, 4.095, 21.934], [7.971, 4.105, 19.747], [0.598, 5.858, 23.946], [1.296, 7.307, 18.682], [3.039, 9.357, 23.894], [4.196, 2.357, 20.27], [0.262, 0.609, 22.139], [2.981, 0.618, 21.943], [5.304, 5.708, 18.294], [4.117, 6.087, 16.549], [1.737, 4.101, 23.529], [8.282, 2.356, 23.901], [5.349, 9.635, 16.156], [0.272, 7.605, 22.129], [1.11, 5.882, 16.498], [8.245, 7.606, 21.928], [8.017, 0.563, 19.762], [4.366, 6.148, 14.431], [6.898, 9.327, 19.791], [0.598, 9.352, 23.945], [6.899, 0.662, 18.048], [4.143, 9.404, 20.352], [0.918, 9.573, 16.749], [1.301, 4.215, 18.602], [3.441, 5.72, 12.577], [2.461, 7.384, 16.677], [8.097, 2.661, 15.982], [3.183, 3.702, 12.778], [0.4, 7.773, 11.972], [2.016, 9.213, 13.328], [0.336, 1.949, 16.46], [10.354, 5.385, 12.494], [10.437, 5.794, 18.222], [1.876, 1.137, 18.066], [2.129, 6.31, 10.75], [2.164, 3.89, 16.154], [3.806, 4.265, 14.628], [6.421, 5.735, 14.487], [3.747, 8.207, 18.098], [4.603, 0.644, 15.193], [5.308, 9.094, 10.963], [9.661, 0.529, 18.502]]}, "structure_after_r2SCAN": {"cell_angstrom": [10.5, 10.5, 29.0], "elements": "O Si O O O O Si O O O Si O O O Si O O Si O Si O Si O O O Si O Si Si O Si Si O O O O Si O O O O O Si O O O O O Si Si Si Si O O O O O O O O Si O O Si Si Si O O Si O Si O Hf O O O Hf Hf Hf O O O Hf Hf O O O Hf Hf O O Hf O O O O Hf O O Hf Hf Hf O O O O O O Hf O Hf O O O O O Hf O Hf Hf O Hf O Hf O O O O O O Hf O Hf O O O O O Hf Hf O O O O O O O Sc La Sc O La O O Sc O La La O O O Sc O O", "tags": "10101111011001011011101010001011110111000010000100101010010000010110110022222221112212211212111112211222112221112121212121212121221122121211121111111111111111111111", "positions_angstrom": [[8.16, 0.391, 14.986], [9.276, 6.598, 8.765], [2.746, 8.663, 11.189], [2.996, 5.014, 5.048], [0.655, 1.469, 10.584], [8.479, 7.06, 13.05], [1.191, 0.389, 16.25], [1.416, 1.978, 19.879], [1.563, 6.036, 6.779], [9.057, 6.422, 10.372], [9.827, 1.447, 11.534], [9.256, 2.443, 7.333], [2.486, 1.594, 8.772], [5.889, 1.208, 10.898], [8.118, 1.306, 7.222], [9.588, 0.402, 12.795], [7.36, 3.297, 10.328], [5.619, 5.34, 8.319], [5.788, 7.409, 12.935], [3.912, 8.637, 10.053], [1.287, 3.452, 13.556], [3.418, 9.474, 7.302], [7.01, 1.7, 13.157], [8.483, 7.932, 8.247], [7.118, 9.65, 12.703], [4.455, 5.193, 5.751], [5.246, 6.572, 5.389], [1.819, 4.564, 6.116], [8.005, 0.309, 13.425], [4.248, 5.209, 7.409], [5.65, 8.974, 12.415], [1.515, 2.571, 9.672], [9.271, 3.918, 14.472], [9.637, 2.928, 12.072], [0.328, 7.123, 8.712], [5.322, 3.5, 11.929], [9.631, 6.693, 11.936], [2.278, 3.593, 10.662], [0.644, 3.569, 8.62], [4.739, 2.2, 7.465], [10.146, 8.079, 6.337], [4.772, 8.794, 6.726], [7.026, 6.347, 13.209], [6.522, 4.073, 7.8], [7.016, 1.912, 6.188], [3.622, 9.763, 8.905], [6.17, 6.789, 7.847], [4.215, 1.684, 13.11], [5.922, 2.996, 6.709], [5.887, 7.631, 6.474], [7.247, 1.69, 10.144], [8.675, 8.676, 6.821], [3.714, 7.166, 9.429], [8.685, 10.321, 6.87], [8.574, 0.98, 10.664], [0.257, 4.085, 6.012], [2.465, 3.141, 6.637], [4.453, 9.635, 13.245], [2.119, 8.528, 7.155], [7.323, 1.287, 8.636], [10.026, 3.853, 7.466], [3.101, 0.407, 6.569], [5.366, 3.873, 5.449], [6.355, 4.354, 11.002], [0.922, 7.451, 7.218], [10.252, 3.906, 13.219], [7.145, 5.314, 11.971], [9.201, 5.213, 7.866], [5.589, 1.916, 12.342], [5.513, 5.176, 9.906], [3.167, 1.871, 7.317], [7.318, 8.254, 5.983], [9.421, 2.046, 22.09], [8.066, 9.05, 23.551], [2.816, 5.546, 23.56], [8.066, 5.546, 23.552], [9.434, 5.545, 22.083], [6.764, 3.794, 23.189], [9.434, 9.048, 22.082], [9.156, 5.475, 19.834], [5.417, 1.882, 15.975], [6.118, 7.133, 17.875], [1.519, 7.296, 23.19], [6.771, 7.297, 23.182], [2.792, 7.46, 14.489], [8.008, 0.31, 21.6], [5.616, 2.048, 23.618], [-0.01, 2.078, 18.393], [7.641, 7.208, 19.426], [2.758, 3.789, 21.609], [2.371, 0.419, 15.122], [1.511, 0.298, 23.197], [8.997, 7.291, 17.874], [4.114, 0.298, 18.017], [6.514, 5.447, 19.692], [6.41, 3.863, 17.695], [5.34, 9.116, 17.796], [0.364, 2.046, 23.62], [5.287, 3.794, 21.805], [5.318, 1.959, 18.012], [2.652, 3.599, 19.53], [4.182, 5.547, 22.088], [0.038, 3.794, 21.807], [5.626, 5.552, 23.61], [9.152, 8.93, 19.968], [9.182, 2.113, 19.961], [2.77, 7.299, 21.606], [5.286, 0.3, 21.806], [4.169, 2.048, 22.097], [1.382, 9.25, 19.519], [2.72, 0.332, 19.492], [3.625, 5.594, 19.651], [5.627, 9.045, 23.612], [3.801, 3.541, 17.867], [5.296, 7.298, 21.794], [6.688, 2.075, 19.593], [6.764, 0.299, 23.189], [9.07, 3.568, 17.774], [4.181, 9.048, 22.09], [-0.2, 8.819, 18.289], [2.807, 2.049, 23.578], [2.64, 7.59, 19.522], [8.008, 3.788, 21.601], [7.776, 3.81, 19.434], [0.374, 5.55, 23.614], [1.065, 7.018, 18.37], [2.815, 9.05, 23.562], [3.982, 2.049, 19.941], [0.038, 0.301, 21.806], [2.756, 0.31, 21.611], [5.108, 5.395, 18.034], [3.877, 5.858, 16.353], [1.513, 3.794, 23.196], [8.058, 2.048, 23.569], [5.234, 9.325, 15.888], [0.048, 7.297, 21.797], [0.91, 5.633, 16.181], [8.021, 7.299, 21.596], [7.83, 0.268, 19.44], [4.292, 6.005, 14.289], [6.7, 9.024, 19.492], [0.374, 9.044, 23.613], [6.682, 0.367, 17.784], [3.93, 9.11, 20.022], [0.73, 9.307, 16.413], [1.095, 3.946, 18.294], [3.442, 5.589, 12.433], [2.226, 7.163, 16.393], [7.881, 2.56, 15.706], [3.143, 3.563, 12.636], [0.349, 7.731, 11.93], [1.938, 9.153, 13.19], [0.185, 1.704, 16.142], [10.376, 5.31, 12.373], [10.218, 5.513, 17.854], [1.686, 0.851, 17.749], [2.102, 6.236, 10.686], [2.058, 3.668, 15.922], [3.762, 4.11, 14.454], [6.36, 5.631, 14.483], [3.495, 7.994, 17.791], [4.497, 0.382, 15.0], [5.341, 8.898, 10.818], [9.469, 0.239, 18.18]]}, "run_times": ["melt and quench of 2 cells with the learned potential PET-MAD, 64 runs (164 atoms): 2,180 to 5,998 s each on 4 vCPUs (AMD EPYC, Intel Xeon).", "r²SCAN relaxation, 128 runs (164 atoms): 141 to 934 s each on 16 vCPUs (AMD EPYC, Intel Xeon).", "HSE06 single point, 4 runs (164 atoms): 595 to 769 s each on 16 vCPUs (AMD EPYC, Intel Xeon)."]}